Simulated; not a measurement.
{"formula": "Ag2HgGeS4", "space_group": "I-42m", "property": "Pockels effect", "method": {"name": "r²SCAN perturbation theory for χ⁽²⁾, the Raman tensors, the Born charges and the vibrations at Γ, in a clamped cell at 0 K and at low optical frequency", "program": "The DFT code, with our own scripts for combining those by Veithen, Gonze and Ghosez's formula", "known_error": "The error of these figures isn't known, since our tests against measurement counted no such run."}, "notes": ["A direction in square brackets is a lattice vector's.", "The values leave out spin–orbit coupling.", "The remaining notes are on the crystal's structure and ground state.", "r²SCAN puts Cu's and Ag's filled d levels too high, so such a compound's gap is typically 0.6 to 1.1 eV too narrow, and can close."], "caution": "Some of these results are doubtful; see the notes after them.", "structure": {"cell": {"a": 5.627, "c": 11.701}, "sites": [["Ag", "4d", 0, 0.5, 0.25], ["Hg", "2a", 0, 0, 0], ["Ge", "2b", 0, 0, 0.5], ["S", "8i", 0.2232, 0.2232, 0.3837]], "relaxed_in": "r²SCAN", "starting_structure": "a calculated one from the Alexandria database"}, "values": {"largest_r_pm_per_V": null, "largest_n3r_pm_per_V": null, "largest_n3r_over_the_permittivity_along_the_field_pm_per_V": null}, "ground_state": {"method": "r²SCAN", "program": "dft", "energy_above_hull_meV_per_atom": 11, "magnetic_order": "none"}, "notes_on_the_results": {"notes": ["This run failed a check, so its figures are only in these notes, as calculated, and aren't given as values. In r²SCAN the least direct gap is only 0.55 eV, under our limit of 0.7 eV, below which a response of third order depends strongly on the gap, and may not be converged.", "The electrons' response keeps r²SCAN's own gap, which is about 0.5 eV on its k-mesh, though a mesh can miss the band edges. The cell is clamped, as above its acoustic resonances, so the part that a piezoelectric strain adds is left out.", "r in pm/V, with its electrons' and its ions' parts in brackets, and x, y and z along a, b and c: r₆₃ = +7.10 (+1.94, +5.16), r₄₁ = +5.29 (+2.05, +3.24), and symmetry gives the rest.", "The largest coefficient for any polarisation of the light and direction of the field is 7.13 pm/V, for light polarised at θ = 73° from z and φ = 45° from x, and a field at θ = 25° from z and φ = 45° from x. The clamped permittivity along that field is 11.5.", "Of that coefficient, taken as positive, the electrons give +2.10 pm/V and the ions +5.04. The ions' largest parts come from the vibrations at 43 cm⁻¹ (+2.56 pm/V, with its kinetic energy 62% on Hg, 19% on Ge and 11% on Ag) and 131 cm⁻¹ (+1.21 pm/V, with 54% on Ag, 25% on Ge and 19% on S).", "The electrons' refractive index n at low frequency is 2.829 for light polarised across c and 2.757 along it. A field E changes the refractive index n by −n³rE/2.", "The product n³r reaches 161 pm/V, for light polarised along [110] and a field along c. There n is 2.829 and r is 7.10 pm/V, of which the electrons give +1.94 pm/V and the ions +5.16. The ions' largest parts come from the vibrations at 43 cm⁻¹ (+3.10 pm/V, with its kinetic energy 62% on Hg, 19% on Ge and 11% on Ag) and 131 cm⁻¹ (+1.46 pm/V, with 54% on Ag, 25% on Ge and 19% on S).", "The ratio of n³r to the clamped permittivity along the field reaches 15.2 pm/V, for about the same light and field as n³r. That permittivity is 10.6.", "The remaining notes are on the crystal's structure and ground state.", "The crystal lies 11 meV per atom above another structure of this formula, one from the Materials Project in space group Pc."]}, "run_times": {"this_property": ["r²SCAN DFPT Raman tensors and χ⁽²⁾ with their ground state (8 atoms, 4×4×4 k-mesh, 8×8×8 k-mesh for the density and further k-points of its own for the field's response): 4.7 min on 16 vCPUs (AMD EPYC).", "r²SCAN DFPT Γ-point phonons, permittivity and Born charges with their ground state (8 atoms, 200 k-points, further k-points of its own for the field's response): 83 s on 16 vCPUs (AMD EPYC).", "r²SCAN DFPT Γ-point phonons with their ground state (8 atoms, 864 k-points): 96 s on 16 vCPUs (AMD EPYC).", "Together these used 2.1 vCPU-hours."]}}